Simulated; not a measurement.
{"formula": "CaPb2O2Br2", "space_group": "C2/m", "property": "band gap under pressure", "method": {"name": "r²SCAN+rVV10, from cells of slightly less and more volume with the shape and atoms relaxed, at 0 K", "program": "dft", "known_error": "In our tests of r²SCAN on nine mostly stiff crystals without moments, the gap's dE/d ln V was on average 1.0 eV from the measured one and its dE/dP 7 meV per GPa, though a soft crystal's error per GPa can be many times that."}, "notes": ["Its molecules, chains or layers are only weakly bound to one another, so the modulus, and any slope per GPa, is rough.", "The slopes leave out spin–orbit coupling, which can change them.", "The remaining notes are on the crystal's structure and ground state.", "The gap in r²SCAN+rVV10 is typically 20 to 30% too narrow, by our tests.", "With spin–orbit coupling a gap in r²SCAN+rVV10 is usually too narrow, so it needn't be nearer the real one than the gap without."], "caution": "Some of these results are doubtful; see the notes after them.", "structure": {"cell": {"a": 12.817, "b": 3.897, "c": 8.104, "beta": 124.68}, "sites": [["Ca", "2a", 0, 0, 0], ["Pb", "4i", 0.1845, 0, 0.7748], ["O", "4i", 0.1964, 0, 0.066], ["Br", "4i", 0.4251, 0, 0.6885]], "relaxed_in": "r²SCAN+rVV10", "starting_structure": "a calculated one, made by putting other elements into a structure from the Materials Project or the Crystallography Open Database and relaxing it with the learned potential PET-OMat"}, "values": {"gap_slope_with_pressure_meV_per_GPa": null, "gap_slope_with_log_volume_eV": null, "least_direct_gap_slope_with_log_volume_eV": 1.77, "hydrostatic_bulk_modulus_GPa": 26.1}, "ground_state": {"method": "r²SCAN+rVV10", "program": "dft", "energy_above_hull_meV_per_atom": 0, "band_gap_eV": 2.8, "band_gap_with_spin_orbit_eV": 2.65, "magnetic_order": "none"}, "notes_on_the_results": {"notes": ["With 2% less and more volume (steps of 0.02 in ln V), and the shape and atoms relaxed, the pressure changes by +0.57 and −0.48 GPa, which is a bulk modulus of 26.1 GPa. Each 1% of volume changes a by 0.19%, b by 0.16% and c by 0.16%, and the angles too.", "The r²SCAN+rVV10 gap changes by −10 meV when squeezed and by +18 meV when stretched. Those make no single slope. The squeezed side alone gives a dE/d ln V of 0.51 eV and the stretched side 0.91, and neither counts as a result.", "The least direct gap changes by −33 meV when squeezed and by +38 meV when stretched, so its dE/d ln V is 1.77 eV and its dE/dP is −67.8 meV per GPa."]}, "run_times": {"this_property": ["r²SCAN+rVV10 relaxation in a fixed cell, 9 runs (7 atoms, 240 k-points): from 5 s (2 steps) to 16 s (5 steps) on 16 vCPUs, summing to 1.8 min.", "r²SCAN+rVV10 single point with band energies, 3 runs (7 atoms, 60 k-points): from 15 s (bands at 67 k-points) to 17 s (bands at 77 k-points) on 4 vCPUs (Intel Xeon), summing to 48 s.", "Together these used 32 vCPU-minutes."]}}